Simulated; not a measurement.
{"formula": "Sc4RuIn", "space_group": "C2/c", "property": "electric field gradients and quadrupole couplings", "method": {"name": "r²SCAN", "program": "dft", "known_error": "In our tests on 74 crystals, none a known magnet or with a U, 83 quadrupole couplings lay typically 10% from the measured ones, but small ones can be far off, and in four salts with nearly degenerate d orbitals Fe's Mössbauer splittings were mostly 1.6 to 3 times too large."}, "notes": ["The gradients are for atoms at rest. Vzz is the tensor's principal value of largest size. A coupling is the size of eQVzz/h, for the isotope's tabulated quadrupole moment Q (Stone, IAEA, INDC(NDS)-0833, 2021). A site's number counts its element's sites in the structure's order.", "Spin–orbit coupling is left out, which can move the gradients at and beside In. In our tests it moved some heavy elements' by next to nothing, and Bi's in Bi₂Se₃ by over half.", "The gradients are those of the magnetic state, whose order, uneven filling of the orbitals or slight distortion can give a site a gradient or an asymmetry that the structure's symmetry forbids. Where it makes a site's atoms differ, the largest is given. An NQR line leaves out the hyperfine field of that order, which would split it."], "caution": "Some of these results are doubtful; see the notes after them.", "structure": {"cell": {"a": 8.222, "b": 12.165, "c": 5.779, "beta": 108.02}, "sites": [["Sc", "8f", 0.108, 0.1666, 0.0508], ["Sc", "8f", 0.22, 0.4225, 0.3806], ["Ru", "4e", 0, 0.0014, 0.25], ["In", "4e", 0, 0.6287, 0.25]], "relaxed_in": "r²SCAN", "starting_structure": "a guess, made by putting other elements into a known structure and scaling its cell"}, "values": {"sites": {"Sc1": {"Vzz_1e21_V_per_m2": -2.24, "asymmetry": 0.34, "isotope": "45Sc", "quadrupole_coupling_size_MHz": 11.9, "highest_NQR_line_MHz": 2.52}, "Sc2": {"Vzz_1e21_V_per_m2": 2.2, "asymmetry": 0.46, "isotope": "45Sc", "quadrupole_coupling_size_MHz": 11.7, "highest_NQR_line_MHz": 2.46}, "Ru": {"Vzz_1e21_V_per_m2": 13.3, "asymmetry": 0.88, "isotope": "101Ru", "quadrupole_coupling_size_MHz": 148, "highest_NQR_line_MHz": 39.9}, "In": {"Vzz_1e21_V_per_m2": 9.1, "asymmetry": 0.48, "Vzz_axis": "at 64° to its shortest bond (to Sc)", "isotope": "115In", "quadrupole_coupling_size_MHz": 170, "highest_NQR_line_MHz": 27.8}}}, "ground_state": {"method": "r²SCAN", "program": "dft", "energy_above_hull_meV_per_atom": 80, "magnetic_order": "ferromagnetic", "kind_of_order_is_decided_in_this_method": false}, "notes_on_the_results": {"notes": ["By Löwdin's projections, In's p orbital along the axis of Vzz holds 0.99 electrons, and the two across it 1.03 each on average. These counts move charge from anions to cations, so they compare only between sites with like neighbours, and to about 0.03 electron. In our tests an imbalance of under 0.2 electron followed the gradient poorly.", "At Sc1, Sc2 and Ru, a coarser mesh of k-points may change the gradient by up to a quarter, or by 0.04 × 10²¹ V/m² where it is small.", "Where the asymmetry is near 1, Vzz's sign and axis say little.", "The remaining notes are on the crystal's structure and ground state.", "The magnetic order is undecided, since the lowest states are too close to rank with confidence. DFT often gives a metal weak moments that the real one lacks, so this one's may not be real."]}, "run_times": {"this_property": ["r²SCAN single point with electric field gradients, 2 runs (12 atoms, spin-polarised): 31 s (360 k-points) and 2.6 min (768 k-points) on 16 vCPUs.", "r²SCAN single point (12 atoms, 360 k-points, spin-polarised): 1.7 min on 16 vCPUs (Intel Xeon).", "Together these used 78 vCPU-minutes."]}}